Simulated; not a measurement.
{"formula": "Ca2NiRuSi2", "space_group": "P-4m2", "property": "Mössbauer parameters", "of": {"nucleus": "99Ru"}, "method": {"name": "r²SCAN", "program": "dft", "known_error": "In our tests its isomer shifts missed 11 measured ones by 0.06 mm/s on average, of a range of 1.9."}, "notes": ["The parameters are for atoms at rest. Velocities are for the γ ray of 89.4 keV. The coupling is eQVzz, for the excited level's tabulated quadrupole moment Q of +231 mb (Stone, IAEA, INDC(NDS)-0833, 2021).", "The isomer shift is against Ru metal, from the density at the nucleus by a straight line that is fitted to the measured shifts of 11 sites. Four of those are complex ions, which we calculated in salts of our own choice. We haven't compared this nucleus's calculated couplings with measured ones."], "caution": "Some of these results are doubtful; see the notes after them.", "structure": {"cell": {"a": 4.032, "c": 6.996}, "sites": [["Ca", "2g", 0, 0.5, 0.328], ["Ni", "1a", 0, 0, 0], ["Ru", "1b", 0.5, 0.5, 0], ["Si", "2g", 0, 0.5, 0.8208]], "relaxed_in": "r²SCAN", "starting_structure": "a calculated one from the Open Quantum Materials Database"}, "values": {"sites": {"Ru": {"isomer_shift_mm_per_s": -0.21, "quadrupole_coupling_mm_per_s": -0.09, "Vzz_1e21_V_per_m2": -1.14, "asymmetry": 0, "Vzz_axis": "along c"}}}, "ground_state": {"method": "r²SCAN", "program": "dft", "energy_above_hull_meV_per_atom": 23, "magnetic_order": "none"}, "notes_on_the_results": {"notes": ["At Ru, a coarser mesh of k-points changes the quadrupole coupling by 0.01 mm/s.", "By Löwdin's projections, Ru's d orbitals hold 7.57 electrons, and dxy + dx²−y² − (dxz + dyz)/2 − dz² is −0.22, with z along the axis of Vzz. These counts move charge from anions to cations, so they compare only between sites with like neighbours, and to about 0.03 electron. A positive imbalance makes Vzz more positive, but uneven p orbitals, which aren't counted, often outweigh it."]}, "run_times": {"this_property": ["r²SCAN single point with electric field gradients (6 atoms, 3,468 k-points): 17 s on 16 vCPUs (AMD EPYC).", "r²SCAN single point with electric field gradients (6 atoms, 1,620 k-points): 25 s on 4 vCPUs (AMD EPYC).", "r²SCAN single point (6 atoms, 720 k-points): 18 s on 4 vCPUs (AMD EPYC).", "Together these used 7.4 vCPU-minutes."]}}